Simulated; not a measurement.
{"formula": "RaCaSn", "space_group": "Pnma", "property": "refractive index and optical absorption", "method": {"name": "r²SCAN by independent particles, moved to HSE06's gap, without excitons, local fields, phonons or spin–orbit coupling", "program": "dft", "known_error": "In our tests on 54 crystals with direct gaps over 1.2 eV, it missed the refractive index measured below the gap by 3% on average, while Abbe numbers were about a quarter too high, and absorption near the edge was often only half the measured."}, "notes": ["The remaining notes are on the crystal's structure and ground state.", "Nearly all the compounds of Ra from which the hull is built are copies of like elements' compounds, so a missing competing phase is likelier than usual."], "caution": "Some of these results are doubtful; see the notes after them.", "values": {"refractive_index_at_long_wavelengths": 3.8, "electronic_permittivity": 14.4, "refractive_index_at_589_nm": 3.62, "refractive_index_at_589_nm_by_polarisation": {"along a": 3.73, "along b": 3.57, "along c": 3.63}, "birefringence_at_long_wavelengths": 0.127, "birefringence_at_589_nm": 0.157, "abbe_number": null, "onset_of_direct_absorption_at_1_per_μm_eV": 0.73, "onset_above_band_gap_eV": 0.09, "onset_of_direct_absorption_at_10_per_μm_eV": 1.34, "direct_absorption_at_589_nm_per_μm": 47, "efficiency_of_an_ideal_solar_cell_0.5_μm_thick_by_direct_absorption_percent": 19.8}, "structure": {"cell": {"a": 9.12, "b": 5.396, "c": 9.761}, "sites": [["Ra", "4c", 0.0212, 0.25, 0.1795], ["Ca", "4c", 0.1417, 0.25, 0.5718], ["Sn", "4c", 0.2827, 0.25, 0.8917]], "relaxed_in": "r²SCAN", "starting_structure": "a guess, made by putting other elements into another crystal's structure, with its cell estimated from like compounds, by learned potentials and a fit to DFT's volumes"}, "ground_state": {"method": "r²SCAN", "program": "dft", "energy_above_hull_meV_per_atom": 0, "magnetic_order": "none"}, "notes_on_the_results": {"notes": ["Every transition is moved up by 0.16 eV, which makes the least direct gap 0.72 eV, as in HSE06. The band gap in HSE06 is 0.64 eV, and without phonons nothing is absorbed between the two.", "The transition across r²SCAN's least direct gap, at Γ, is allowed: its Kane energy 2|p|²/m is 1.41 eV, as a mean over polarisations (0.00 along a, 4.2 along b and 0.00 along c).", "Some polarisation reaches 1 per μm at 0.72 eV, and at 1.06 eV all of them do, a spread of 0.34 eV. By axis, it is first reached at 0.94 eV along a, 0.72 eV along b and 1.06 eV along c.", "Up to 8 eV, the mean ε₂, smoothed by 0.1 eV, has a peak of 17 at 1.6 eV.", "Light of 589 nm lies above the direct gap, so the index there is the real part of a complex one, which we haven't tested and which can change fast with the wavelength. The mean index doesn't rise from 656 nm to 486, where it is 4.07 and 3.01, so it has no Abbe number.", "Sunlight (AM1.5G) offers 61.1 mA/cm² above the band gap of 0.64 eV, of which a film 500 nm thick on a mirror, with no reflection at its front, absorbs 58.1 by direct transitions. With only the radiative loss of a perfect absorber with that gap, a film's efficiency would be 19.8%.", "Spin–orbit coupling, which is left out, narrows the least direct gap by 0.11 eV, and may move the onsets by as much.", "The onsets share the error of HSE06's gap. In our tests on 27 semiconductors to which it gave under 1 eV, HSE06 missed the measured gap by 0.2 eV on average.", "The remaining notes are on the crystal's structure and ground state.", "At its size, the gap in r²SCAN is typically 20 to 40% too narrow, by our tests, and can be under half the real one."]}, "run_times": {"this_property": ["HSE06 single point with band energies (12 atoms, 16 k-points, bands at 3 k-points): 28 s on 32 vCPUs (Intel Xeon).", "r²SCAN single point with independent-particle optics, 2 runs (12 atoms, 72 k-points): 87 s (1 k-point for the optics, 62 empty bands) and 38 min (121 empty bands, k·p interpolation between the k-points) on 4 vCPUs (Intel Xeon).", "Together these used 2.9 vCPU-hours."]}}